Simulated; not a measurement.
{"formula": "YVO3", "space_group": "P6_3cm", "property": "lattice thermal conductivity", "of": {"temperature_K": 600}, "method": {"name": "the phonons' Boltzmann equation with three-phonon, four-phonon and isotope scattering but none by spins, and wave-like tunnelling between branches, on forces from r²SCAN+U", "program": "The DFT code, phono3py 4.13 and FourPhonon 1.3, with our own scripts for the force constants", "known_error": "In our test of r²SCAN near 300 K on 44 crystals that are bonded in three dimensions, it lay typically 13% above single crystals' measured values and 50% above polycrystals', and one in ten was off by a factor of 2. None of those was a metal or a magnet, or held hydrogen."}, "notes": ["The crystal is taken as perfectly ordered, and any mixing of its elements on one kind of site, as in a solid solution, would usually lower the conductivity, and greatly if their masses differ widely.", "The conductivity is a mean over directions, for the perfect lattice as it is at 0 K, whether or not that survives to this temperature.", "The force constants were fitted to the forces in 48 randomly displaced supercells, with Born charges found by perturbation theory with PBEsol+U, on the crystal as relaxed in that, with a U of 2.4 eV on V.", "The strongest bonds set the cubic forces' share, which says little of a loosely held atom.", "The carriers' medians are weighted by the heat that each mode carries, and that of the free path needn't be the product of the other two. These medians follow whichever modes still carry the heat, so more scattering can raise them.", "Branches are counted from the lowest at each wavevector.", "The phonons' mesh has 147 wavevectors, and a listed mode's share of the heat is that of all its equivalent wavevectors together. The modes nearest Γ also stand for the longer waves that the mesh misses, so their shares, and those of the lowest frequencies, depend on the mesh.", "Tunnelling between branches is in the conductivity, and is left out of the shares of the heat and of the medians.", "An element's sites are numbered in the order in which the structure lists them.", "The heat capacity and the diffusivity too are the vibrations' alone.", "Wavevectors q are in the reciprocal axes of the conventional cell.", "The remaining notes are on the crystal's structure and ground state.", "In our tests on oxides, the gap in r²SCAN with a U missed measured ones by 0.5 eV on average, and was about as often too wide as too narrow.", "r²SCAN+U can choose the wrong magnetic order, or give one to a crystal that really has none."], "caution": "The crystal's structure or ground state is in some doubt; see the notes after the results.", "structure": {"cell": {"a": 6.054, "c": 11.922}, "sites": [["Y", "2a", 0, 0, 0], ["Y", "4b", "1/3", "2/3", 0.0455], ["V", "6c", 0.3353, 0, 0.2768], ["O", "2a", 0, 0, 0.2927], ["O", "4b", "1/3", "2/3", 0.2497], ["O", "6c", 0.3048, 0, 0.1071], ["O", "6c", 0.3624, 0, 0.4343]], "relaxed_in": "r²SCAN+U (U = 1 eV on V)", "starting_structure": "a calculated one from the Alexandria database"}, "values": {"conductivity_W_per_m_K": 5.4, "conductivity_by_axis_W_per_m_K": {"a": 5.0, "b": 5.0, "c": 6.2}, "isotopically_pure_conductivity_W_per_m_K": 5.5, "conductivity_in_100_nm_grains_W_per_m_K": 4.0, "conductivity_by_axis_within_one_100_nm_grain_W_per_m_K": {"a": 3.8, "b": 3.8, "c": 4.5}, "frequency_below_which_heat_is_carried_in_100_nm_grains_cm-1": {"50%": 86, "90%": 193}, "percent_of_heat_by_the_lowest_three_branches_in_100_nm_grains": 57, "lattice_thermal_diffusivity_mm2_per_s": 1.8, "isochoric_heat_capacity_MJ_per_m3_K": 3.08, "heat_carriers": {"median_free_path_nm": 30, "median_speed_km_per_s": 3.7, "median_lifetime_ps": 6.4, "percent_of_heat_capacity_that_carries_half_the_heat": 0.61}, "frequency_below_which_heat_is_carried_cm-1": {"50%": 74, "90%": 168}, "percent_of_heat_by_frequency_cm-1": {"0 to 50": 27, "50 to 75": 26, "75 to 100": 23, "100 to 125": 9, "125 to 150": 4, "150 to 175": 3, "175 to 200": 3, "200 to 225": 1, "225 to 250": 1, "over 250": 4}, "percent_of_heat_by_branch": {"1": 30, "2": 22, "3": 13, "4": 7, "5": 15, "6": 0, "7 to 90": 13}, "modes_that_carry_the_most_heat": [{"branch": 5, "at": "q = (1/7, 0, 1/3)", "equivalent_wavevectors": 12, "frequency_cm-1": 97, "speed_km_per_s": 7.0, "lifetime_ps": 5.9, "percent_of_heat": 8.9}, {"branch": 3, "at": "q = (1/7, 0, 0)", "equivalent_wavevectors": 6, "frequency_cm-1": 62, "speed_km_per_s": 6.6, "lifetime_ps": 9.8, "percent_of_heat": 7.2}, {"branch": 1, "at": "q = (1/7, 0, 0)", "equivalent_wavevectors": 6, "frequency_cm-1": 31, "speed_km_per_s": 3.5, "lifetime_ps": 33, "percent_of_heat": 6.8}, {"branch": 2, "at": "q = (1/7, 0, 0)", "equivalent_wavevectors": 6, "frequency_cm-1": 38, "speed_km_per_s": 4.0, "lifetime_ps": 25, "percent_of_heat": 6.8}, {"branch": 1, "at": "q = (1/7, 0, 1/3)", "equivalent_wavevectors": 12, "frequency_cm-1": 50, "speed_km_per_s": 3.8, "lifetime_ps": 14, "percent_of_heat": 6.5}, {"branch": 2, "at": "q = (1/7, 0, 1/3)", "equivalent_wavevectors": 12, "frequency_cm-1": 50, "speed_km_per_s": 3.9, "lifetime_ps": 7.6, "percent_of_heat": 3.6}, {"branch": 2, "at": "q = (0, 0, 1/3)", "equivalent_wavevectors": 2, "frequency_cm-1": 39, "speed_km_per_s": 4.0, "lifetime_ps": 32, "percent_of_heat": 3.5}, {"branch": 1, "at": "q = (0, 0, 1/3)", "equivalent_wavevectors": 2, "frequency_cm-1": 39, "speed_km_per_s": 4.0, "lifetime_ps": 32, "percent_of_heat": 3.5}], "heat_capacity_weighted_anharmonic_linewidth_percent_of_frequency": 3.9, "cubic_forces_at_classical_thermal_displacements_percent_of_harmonic": 23, "four_phonon_percent_of_heat_carrying_phonons_scattering": 6, "tunnelling_percent_of_conductivity": 15}, "ground_state": {"method": "r²SCAN+U", "program": "dft", "energy_above_hull_meV_per_atom": 112, "magnetic_order": "antiferromagnetic", "kind_of_order_is_decided_in_this_method": false}, "notes_on_the_results": {"notes": ["The forces are those of the antiferromagnetic state that was calculated, at 0 K. Its spins or orbitals then have less symmetry than the crystal, so the fit averages the force constants over their domains, and misses the harmonic forces by 3.1%. Heat that the spins carry is left out, and so is their scattering of phonons. That scattering would lower the lattice's part, above all where the spins are disordered. In our test at 300 K, MnF₂, MnO and MnTe, and NiO and Fe₂O₃ with a U, came out at 0.7 to 1.4 times their measured conductivities, but Cr₂O₃ at 3.4 times.", "The conductivity would be 5% higher without four-phonon scattering, and unchanged in the relaxation-time approximation.", "Our own correction for the longest sound waves, which phono3py's mesh samples poorly, gives 18% of the conductivity.", "The grains' walls are taken to scatter every phonon. The conductivity in grains includes 0.83 W/(m K) of tunnelling, which was calculated again with the walls' scattering added to the modes' widths. The values by axis within one grain include tunnelling.", "Tunnelling isn't calculated again for the mean values without four-phonon scattering and with one isotope of each element, but is held at 0.83 W/(m K).", "By the fitted force constants, the lowest optical mode at Γ is 91 cm⁻¹, moving the atoms mostly perpendicular to c, with 77% of its kinetic energy on Y (52% on Y2 and 25% on Y1) and 18% on O; and the lowest mode of the waves that double the cell, at A, is 57 cm⁻¹, moving the atoms mostly perpendicular to c, with 53% of its kinetic energy on Y (35% on Y2 and 18% on Y1), 24% on V and 23% on O. A mode can be low because its atoms are heavy, so these shares needn't show which atom is held most loosely.", "A separate calculation of its harmonic spectrum, by frozen waves, found no imaginary mode at its own wavevectors.", "The remaining notes are on the crystal's structure and ground state.", "The crystal lies 112 meV per atom above another structure of this formula, a measured one (COD 1531189) in space group Pnma.", "The magnetic order is undecided, since the lowest states are too close to rank with confidence.", "The gap depends on the order: in r²SCAN+U and on the same k-points, another state, with a net moment of 0.7 μB per formula unit, has a gap that is 0.09 eV narrower.", "In its magnetic order, a distortion shifts atoms by up to 0.02 Å, which is averaged out in the structure that is given."]}, "run_times": {"this_property": ["Drawing of randomly displaced supercells: 2 s on 4 vCPUs (AMD EPYC).", "r²SCAN+U single point, 52 runs (spin-polarised): from 55 s (90 atoms, 6 k-points) to 14 min (150 atoms, 6 k-points) on 16 vCPUs, summing to 2.8 h.", "PBEsol+U single point, 4 runs (30 atoms, spin-polarised): from 22 s (32 k-points) to 63 s (128 k-points) on 16 vCPUs (AMD EPYC), summing to 2.7 min.", "PBEsol+U search for the lowest filling of the orbitals (30 atoms, 9 k-points, spin-polarised, light settings): 2.1 min on 4 vCPUs (AMD EPYC).", "PBEsol+U relaxation (30 atoms, 50 k-points, spin-polarised, 7 steps): 66 s on 16 vCPUs (AMD EPYC).", "PBEsol+U single point with band energies, 3 runs (30 atoms, 96 k-points, spin-polarised): from 85 s (bands at 45 k-points) to 2.0 min (bands at 208 k-points) on 16 vCPUs, summing to 5.0 min.", "PBEsol+U DFPT permittivity and Born charges with their ground state (30 atoms, 60 k-points, further k-points of its own for the field's response, spin-polarised): 6.4 min on 16 vCPUs (AMD EPYC).", "phono3py and FourPhonon, phonon Boltzmann transport with three-phonon scattering and randomly sampled four-phonon processes, after a fit of force constants to given forces (30 atoms, 147 three-phonon q-points): 5.0 min on 16 vCPUs (AMD EPYC).", "Together these used 50 vCPU-hours."]}}